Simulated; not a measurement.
{"formula": "LuMnF6", "space_group": "I4/mmm", "property": "relaxed structure and formation energy", "method": {"name": "r²SCAN+U (U = 1.7 eV on Mn)", "program": "dft", "known_error": "On oxides and halides with a U in our tests, it missed measured formation enthalpies by 0.03 eV per atom and volumes by 1% on average. Its competing phases and elements may have used any of our builds. Put on one zero, their energies agreed within 0.13 meV per atom in nine of ten, but about one magnetic run in fifty ended in another state."}, "notes": ["A learned potential took the relaxation's first steps, and DFT finished it. No distortion of lower symmetry was looked for, except any that an order of spins or orbitals brings, so the crystal may be unstable against one.", "The hull is built from a list of measured and predicted phases of these elements, in the same method. Most of those were relaxed by a learned potential and then loosely by DFT, which in a few left the potential's cell as it was.", "The energies of the metals with a U, and of O₂, F₂ and Cl₂, each have a shift that is fitted to measured formation enthalpies.", "In our tests on fluorides of Cr and Co, the method favoured the metal's higher valence by about 0.2 eV per metal atom, which bears on the energy above the hull.", "A label such as F1 counts that element's sites, in the structure's order.", "The formation energy is relative to hcp Lu (ferromagnetic in r²SCAN, unlike the real metal; the moments lower that metal by about 25 meV per Lu atom), Mn's fitted energy and F₂'s fitted energy.", "Our list of phases has no other structure of this formula, so none was compared.", "Its gap is called direct or indirect in the zone of the magnetic cell, which is twice as large as the crystal's primitive cell and folds its bands.", "In our tests on five chlorides and bromides, the gap in r²SCAN with a U was up to 1.5 eV too narrow. We have tested no fluoride, whose gap may be several eV too narrow.", "r²SCAN+U can choose the wrong magnetic order, or give one to a crystal that really has none."], "caution": "Some of these results are doubtful; see the notes after them.", "structure": {"cell": {"a": 5.676, "c": 8.312}, "sites": [["Lu", "2a", 0, 0, 0], ["Mn", "2b", 0, 0, 0.5], ["F", "4e", 0, 0, 0.2517], ["F", "8h", 0.2673, 0.2673, 0]], "relaxed_in": "r²SCAN+U (U = 1.7 eV on Mn)", "before_relaxation": {"source": "a calculated one from the Alexandria database", "space_group": "I4/mmm", "cell": {"a": 5.713, "c": 8.327}, "sites": [["Lu", "2a", 0, 0, 0], ["Mn", "2b", 0, 0, 0.5], ["F", "4e", 0, 0, 0.2502], ["F", "8h", 0.2647, 0.2647, 0]]}}, "values": {"formation_energy_eV_per_atom": -3.524, "energy_above_hull_meV_per_atom": 67, "band_gap_eV": 1.31, "gap_is_direct": false, "least_direct_gap_eV": 1.46, "density_g_per_cm3": 4.26, "volume_Å3_per_atom": 16.74, "magnetic_order": "antiferromagnetic", "kind_of_order_is_decided_in_this_method": true, "net_moment_μB_per_formula_unit": 0.0, "dimensions_of_bonding": 3, "is_polar": false, "nearest_neighbours_Å": {"Mn–F": 1.87, "Lu–F": 2.09}, "neighbours": {"Lu": "6 F (2 at 2.09 and 4 at 2.15 Å) [LuF₆ octahedron]", "Mn": "6 F (4 at 1.87 and 2 at 2.06 Å) [MnF₆ octahedron, uneven bonds]", "F1": "1 Mn at 2.06 Å and 1 Lu at 2.09 Å", "F2": "1 Mn at 1.87 Å and 1 Lu at 2.15 Å"}, "lowest_mixture_of_other_formulas": [{"formula": "LuF3", "space_group": "Pnma", "share_of_atoms": 0.5, "formation_energy_eV_per_atom": -4.408, "structure_is_by_analogy": true}, {"formula": "MnF3", "space_group": "C2/c", "share_of_atoms": 0.5, "formation_energy_eV_per_atom": -2.774, "structure_is_from": "the Materials Project"}], "energy_above_that_mixture_meV_per_atom": 67}, "notes_on_the_results": {"notes": ["The lowest orders that were compared lie within 1 meV per magnetic atom of each other, so in this method the crystal would order only below about 10 K, if at all, unless other pairs of spins couple more strongly.", "Through its 6 F, Lu shares corners with 6 Mn. Through its 6 F, Mn shares corners with 6 Lu.", "The relaxed crystal is itself among the listed phases, one from Alexandria.", "Occupations of the d shells' natural orbitals, out of 1 for each spin, with U = 1.7 eV on Mn: Mn, majority 0.99 × 4, 0.32 and minority 0.20, 0.13, 0.08, 0.06 × 2.", "The electrons with a U may settle in several states, and this is the lowest that a search found in this cell."]}, "run_times": {"relaxation_and_ground_state": ["The learned potential PET-OMat, first guess at the structure, which DFT may not use (8 atoms): 9 s on 4 vCPUs (AMD EPYC).", "r²SCAN+U single point, 9 runs (spin-polarised): from 4 s (8 atoms, 75 k-points, light settings) to 37 s (16 atoms, 216 k-points) on 4 vCPUs, summing to 91 s.", "r²SCAN+U single point (16 atoms, 32 k-points, spin-polarised, light settings): 5 s on 16 vCPUs (Intel Xeon).", "r²SCAN+U search for the lowest filling of the orbitals, 2 runs (spin-polarised, light settings): 4 s (8 atoms, 16 k-points) and 6 s (16 atoms, 8 k-points) on 4 vCPUs.", "r²SCAN+U relaxation (8 atoms, 75 k-points, spin-polarised, 7 steps): 4 s on one H100 GPU.", "r²SCAN+U relaxation, 2 runs (8 atoms, spin-polarised, 2 steps): 8 s (7×7×7 k-mesh) and 11 s (432 k-points) on 4 vCPUs (AMD EPYC 9R45).", "r²SCAN+U single point with band energies (16 atoms, 216 k-points, bands at 59 k-points, spin-polarised): 20 s on 16 vCPUs (AMD EPYC).", "r²SCAN+U single point with band energies (16 atoms, 216 k-points, bands at 25 k-points, spin-polarised): 60 s on 4 vCPUs (Intel Xeon Platinum 8488C).", "Together these used 19 vCPU-minutes and 4 s of an H100."]}}